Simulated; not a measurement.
{"formula": "Sc4Zr", "space_group": "I4/m", "property": "optical response and colour of a metal", "method": {"name": "r²SCAN", "program": "dft", "known_error": "In our tests on 21 metals, its reflectance near 633 nm missed the measured one by 4 percentage points in the median, but by 19 to 28 in copper, TiN and AuAl₂, and in an earlier test by 38 in VN."}, "notes": ["The spectrum is that of independent particles, without local fields or spin–orbit coupling. The free electrons' damping isn't calculated, but taken as 0.1 eV. The transitions between bands are smeared by 0.1 eV, and their lifetimes, which would smooth peaks and dips, are left out.", "A reflectance is a flat surface's at normal incidence, and the colour is that of its mirror reflection in daylight. They and ε are means over polarisations. The film is free-standing and has that mean ε, and the sunlight is AM1.5G. The sphere is far smaller than the wavelength, and a value for a range is a mean over photon energy.", "These are the figures of the magnetic order that is given, and can change much with that order. The plasma energy and colour can be far off if the moments are false.", "The lowest plasmon is taken as the first energy at which ε₁ rises through zero with an ε₂ under 2, or under 5 if that zero is sharp. The strongest peak of energy loss can lie far higher."], "caution": "The crystal's structure or ground state is in some doubt; see the notes after the results.", "structure": {"cell": {"a": 7.298, "c": 4.593}, "sites": [["Sc", "8h", 0.2059, 0.3979, 0], ["Zr", "2a", 0, 0, 0]], "relaxed_in": "r²SCAN", "starting_structure": "a calculated one from the Alexandria database"}, "values": {"unscreened_plasma_energy_of_free_electrons_eV": 2.58, "least_unscreened_plasma_energy_over_polarisations_eV": 2.44, "polarisation_of_plasmon_and_onset": "along c", "lowest_plasmon_eV": 7.53, "interband_onset_eV": null, "reflectance_percent": {"450 nm": 48, "550 nm": 53, "633 nm": 55, "650 nm": 55}, "permittivity_at_633_nm": {"ε1": -3.5, "ε2": 16}, "interband_ε2": {"0.5 eV": 71, "0.75 eV": 49, "1 eV": 34, "1.25 eV": 29, "1.5 eV": 22, "2 eV": 15, "3 eV": 9.9, "5 eV": 3.4}, "plasmonic_quality_−ε1/ε2_at_633_nm": 0.22, "colour_CIELAB": {"L*": 78, "a*": -1, "b*": 5, "C*": 5}, "sunlight_absorbed_by_an_opaque_piece_percent": 41, "daylight_through_a_10_nm_film_percent": 30, "width_of_hyperbolic_range_eV": 0.0, "absorption_of_a_small_sphere_in_water_um2_per_um3": {"400 to 700 nm": 22, "700 to 1350 nm": 6.0}, "mean_interband_ε2_from_800_to_2500_nm": 38}, "ground_state": {"method": "r²SCAN", "program": "dft", "energy_above_hull_meV_per_atom": 75, "magnetic_order": "ferrimagnetic", "kind_of_order_is_decided_in_this_method": false}, "notes_on_the_results": {"notes": ["The free electrons' plasma energy is 2.58 eV (2.4 across c and 2.8 along c). The plasmon is given for light polarised along c, where the crystal conducts best. That polarisation's ε₁ first rises through zero at 3.40 eV, but with an ε₂ of 9.1 that is too damped to count as a plasmon. The lowest zero that is sharp, or has little loss, is the plasmon at 7.53 eV. By axis, the lowest plasmons are: 7.53 eV (a zero at 6.05 eV is too damped) across c and 7.53 eV (a zero at 3.40 eV is too damped) along c.", "Up to 8 eV, the mean ε₂ of the transitions between bands has a local peak of 7.4 at 6.8 eV. For light polarised along c, the ε₂ of the transitions between bands is already over 1 at 0.3 eV, the lowest energy that is looked at, so no onset is given. A clear window, in which it stays under 1 just above the plasmon, is looked for only where the plasmon lies under 5 eV.", "The absorption of a small sphere of it in water has no strong, clear peak between 0.5 and 5 eV, but rises to 156 μm² per μm³ by 5 eV. The sphere's plasmon needs ε₁ near −3.5 and a small ε₂.", "From 3.41 eV to 3.53 eV, ε₁ is negative for one polarisation and positive for another. But to count as hyperbolic it has to be larger in size than ε₂ in both, and no such range is 0.05 eV wide. Within that stretch it comes nearest at 3.48 eV, where ε is −0.87 + 9.6i across c and 0.63 + 10i along c.", "The remaining notes are on the crystal's structure and ground state.", "The magnetic order is undecided, since the lowest states are too close to rank with confidence. DFT often gives a metal weak moments that the real one lacks, so this one's may not be real."]}, "run_times": {"this_property": ["r²SCAN single point with independent-particle optics (5 atoms, 768 k-points, 384-point k-mesh for the optics, 90 bands, k·p interpolation between the k-points, spin-polarised): 1.8 min on 4 vCPUs (AMD EPYC)."]}}